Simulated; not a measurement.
{"formula": "AcFeHfO5", "space_group": "C2/c", "property": "effective masses", "method": {"name": "r²SCAN+U without spin–orbit coupling or phonons, as the bare bands' conductivity masses, averaged over each edge's carriers at 300 K", "program": "The DFT code and BoltzTraP2 26.3.1"}, "notes": ["A carrier's mass is the harmonic mean over directions.", "The distance to the next band is the least at one k-point, among the states within 0.1 eV of the edge.", "The moments are held in their order, which a real crystal may have lost at 300 K. Another order, even of nearly the same energy, can halve or double a heavy mass.", "Values are capped at 50 mₑ. A heavier mass is only rough, and the interpolation's noise can make it far too light.", "These masses can depend strongly on the U, and with the same U two codes differed by a quarter in one of our tests. Real carriers in such a crystal may hop as small polarons, which are left out.", "The remaining notes are on the crystal's structure and ground state.", "In our tests on oxides, the gap in r²SCAN with a U missed measured ones by 0.5 eV on average, and was about as often too wide as too narrow.", "r²SCAN+U can choose the wrong magnetic order, or give one to a crystal that really has none."], "caution": "Some of these results are doubtful; see the notes after them.", "structure": {"cell": {"a": 6.981, "b": 9.565, "c": 7.558, "beta": 112.05}, "sites": [["Fe", "4e", 0, 0.3169, 0.25], ["Ac", "4e", 0, 0.6687, 0.25], ["Hf", "4a", 0, 0, 0], ["O", "4e", 0, 0.9251, 0.25], ["O", "8f", 0.1043, 0.2035, 0.1019], ["O", "8f", 0.1873, 0.4423, 0.4199]], "relaxed_in": "r²SCAN+U (U = 2.5 eV on Fe)", "starting_structure": "a calculated one from the Alexandria database"}, "values": {"electron_mass_mₑ": 29, "electron_masses_by_direction_mₑ": {"along [101]": 11, "at 5° from [10−1]": "over 50", "along b": "over 50"}, "electron_density_of_states_mass_mₑ": 15, "effective_density_of_conduction_states_at_300_K_per_cm3": 1.5e+21, "distance_to_the_next_conduction_band_of_its_spin_eV": 0.0, "hole_mass_mₑ": 4.6, "hole_masses_by_direction_mₑ": {"along [101]": 2.0, "at 5° from [10−1]": 7.9, "along b": 43}, "hole_density_of_states_mass_mₑ": 6.7, "effective_density_of_valence_states_at_300_K_per_cm3": 4.3e+20, "distance_to_the_next_valence_band_of_its_spin_eV": 0.0}, "ground_state": {"method": "r²SCAN+U", "program": "dft", "energy_above_hull_meV_per_atom": 55, "magnetic_order": "antiferromagnetic"}, "notes_on_the_results": {"notes": ["Electrons: 10.9 mₑ along [101], 130 at 5° from [10−1] and 170 along b, with a harmonic mean of 28.5. Their density-of-states mass, with all bands and valleys, is 15.1 mₑ. At the edge's own wavevector, the next band of its spin lies 0.05 eV higher. Among the states within 0.1 eV of the edge, that vertical distance falls to zero.", "The magnetic cell is twice as large as the crystal's primitive cell. That folds the bands, so the next band can be the same one, brought from another wavevector."], "on_the_method": {"known_error": "We have no test on magnets or on bands as narrow as its electrons' and holes', whose masses depend strongly on the functional and the U, and whose real carriers often hop as small polarons."}}, "run_times": {"this_property": ["r²SCAN+U single point with band energies, 7 runs (32 atoms, 90 k-points, spin-polarised): from 1.8 min (bands at 160 k-points) to 7.7 min (bands at 253 k-points) on 16 vCPUs, summing to 30 min.", "BoltzTraP2, band interpolation and Boltzmann transport (32 atoms, 32 bands, 448 irreducible k-points): 8 s on 4 vCPUs (Intel Xeon).", "Together these used 8.1 vCPU-hours."]}}